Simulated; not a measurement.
{"formula": "LaPdGa2Al4", "space_group": "P4/mmm", "property": "relaxed structure and formation energy", "method": {"name": "r²SCAN", "program": "dft", "known_error": "On alloys and other crystals with few anions or none in our tests, it missed measured formation enthalpies by 0.05 eV per atom and volumes by 1.5% on average. Its competing phases and elements may have used any of our builds. Put on one zero, their energies agreed within 0.13 meV per atom in nine of ten, but about one magnetic run in fifty ended in another state."}, "notes": ["A learned potential took the relaxation's first steps, and DFT finished it. No distortion of lower symmetry was looked for, except any that an order of spins or orbitals brings, so the crystal may be unstable against one.", "The hull is built from a list of measured and predicted phases of these elements, in the same method. Most of those were relaxed by a learned potential and then loosely by DFT, which in a few left the potential's cell as it was.", "In our tests the cohesive energies of 22 transition metals missed by 0.4 eV per atom on average, and a compound carries its elements' errors in proportion.", "The states at the Fermi level are averaged over about 0.1 eV.", "Our list of phases has no other structure of this formula, so none was compared."], "structure": {"cell": {"a": 4.291, "c": 8.193}, "sites": [["La", "1a", 0, 0, 0], ["Pd", "1b", 0, 0, 0.5], ["Ga", "2h", 0.5, 0.5, 0.1488], ["Al", "4i", 0, 0.5, 0.3313]], "relaxed_in": "r²SCAN", "before_relaxation": {"source": "a calculated one from the Open Quantum Materials Database", "space_group": "P4/mmm", "cell": {"a": 4.321, "c": 8.209}, "sites": [["La", "1a", 0, 0, 0], ["Pd", "1b", 0, 0, 0.5], ["Ga", "2h", 0.5, 0.5, 0.1489], ["Al", "4i", 0, 0.5, 0.3309]]}}, "values": {"formation_energy_eV_per_atom": -0.669, "energy_above_hull_meV_per_atom": 0, "cohesive_energy_eV_per_atom": 4.18, "band_gap_eV": 0.0, "states_at_fermi_level_per_eV_per_atom": 0.22, "unenhanced_sommerfeld_coefficient_mJ_per_K2_per_mol_of_atoms": 0.53, "density_g_per_cm3": 5.42, "volume_Å3_per_atom": 18.86, "magnetic_order": "none", "dimensions_of_bonding": 3, "is_polar": false, "nearest_neighbours_Å": {"Ga–Ga": 2.44, "Pd–Al": 2.55, "La–Ga": 3.27}, "neighbours": {"La": "8 Ga at 3.27 Å and 8 Al at 3.46 Å", "Pd": "8 Al at 2.55 Å [cube]", "Ga": "1 Ga at 2.44 Å, 4 Al at 2.62 Å and 4 La at 3.27 Å", "Al": "2 Pd at 2.55 Å, 2 Ga at 2.62 Å, 5 Al (1 at 2.76 and 4 at 3.03 Å) and 2 La at 3.46 Å"}, "lowest_mixture_of_other_formulas": [{"formula": "LaGa2Al2", "space_group": "I4/mmm", "share_of_atoms": 0.586, "formation_energy_eV_per_atom": -0.551, "structure_is_from": "the Materials Project"}, {"formula": "Pd2Al3", "space_group": "P-3m1", "share_of_atoms": 0.234, "formation_energy_eV_per_atom": -0.804, "structure_is_from": "the Materials Project"}, {"formula": "PdGaAl4", "space_group": "I4_1/amd", "share_of_atoms": 0.094, "formation_energy_eV_per_atom": -0.366, "structure_is_from": "Alexandria"}, {"formula": "LaPd2Al8", "space_group": "C2/m", "share_of_atoms": 0.086, "formation_energy_eV_per_atom": -0.589, "structure_is_by_analogy": true}], "energy_above_that_mixture_meV_per_atom": -73}, "notes_on_the_results": {"notes": ["The formation energy is relative to double hcp La, fcc Pd (ferromagnetic in r²SCAN, unlike the real metal; the moments lower that metal by about 10 meV per Pd atom), α-Ga and fcc Al.", "The relaxed crystal is itself among the listed phases, one from OQMD.", "No moments survive from a start with parallel spins."]}, "run_times": {"relaxation_and_ground_state": ["The learned potential PET-MAD, first guess at the structure, which DFT may not use (8 atoms): 13 s on 4 vCPUs (AMD EPYC).", "r²SCAN single point, 4 runs (8 atoms): from 9 s (192 k-points, light settings) to 17 s (576 k-points) on 4 vCPUs (AMD EPYC), summing to 49 s.", "r²SCAN relaxation (8 atoms, 294 k-points, 6 steps): 24 s on 4 vCPUs (AMD EPYC).", "r²SCAN relaxation (8 atoms, 576 k-points, 5 steps): 10 s on 16 vCPUs (AMD EPYC).", "r²SCAN single point with band energies (8 atoms, 294 k-points, bands at 158 k-points): 17 s on 4 vCPUs (AMD EPYC).", "Together these used 9.5 vCPU-minutes."]}}